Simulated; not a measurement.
{"formula": "Fe2Pt5Ga", "space_group": "Pbam", "property": "magnetic ground state among collinear orders", "method": {"name": "r²SCAN", "program": "dft", "known_error": "On metals of V to Ni other than oxides and halides in our tests, it told rightly whether a magnet has a net moment or is an antiferromagnet in 82 of 96, made strong magnets' net moments 14% too large on average, and gave moments to 13 of 22 that have no magnetic order. Its competing phases and elements may have used any of our builds. Put on one zero, their energies agreed within 0.13 meV per atom in nine of ten, but about one magnetic run in fifty ended in another state."}, "notes": ["The moments are spins alone, and a site's is that within a sphere whose radius is about 0.4 of its atom's shortest bond.", "A label such as Pt2 counts that element's sites, in the structure's order.", "The values with spin–orbit coupling rest on a further run, with no atom moved and the spins started along c. All the others leave it out.", "r²SCAN puts the magnetic metals Cr, Fe and Co too low in energy beside many of their compounds, so one that has been made can seem unstable, most of all where that element is among its competing phases.", "Plain r²SCAN's moments in the antiferromagnetic metals that we tested were about right where the measured ones are large, but 1 to 2 μB too high where those are about 2 μB or less. Plain r²SCAN also gives moments, small or large, to many metals that have no magnetic order."], "caution": "Some of these results are doubtful; see the notes after them.", "structure": {"cell": {"a": 5.452, "b": 10.716, "c": 3.975}, "sites": [["Fe", "4g", 0.196, 0.1376, 0], ["Pt", "2b", 0, 0, 0.5], ["Pt", "4g", 0.2062, 0.3897, 0], ["Pt", "4h", 0.0528, 0.7416, 0.5], ["Ga", "2d", 0, 0.5, 0.5]], "relaxed_in": "r²SCAN", "starting_structure": "a calculated one from the Alexandria database"}, "values": {"magnetic_order": "antiferromagnetic", "kind_of_order_is_decided_in_this_method": true, "net_moment_μB_per_formula_unit": 0.0, "site_moments_μB": {"Fe": [3.47, -3.47], "Pt2": [0.16, -0.16]}, "with_spin_orbit": {"sizes_of_spin_moments_μB": {"Fe": 3.46, "Pt": {"from": 0.0, "to": 0.16}}}, "without_it_on_the_same_k_points": {"sizes_of_spin_moments_μB": {"Fe": 3.47, "Pt": {"from": 0.0, "to": 0.17}}}, "list_of_orders": [{"order": "the ground state's order (spins opposed in none of the Fe–Fe pairs at 3.64 Å, none at 3.69 Å and all at 3.97 Å)", "energy_meV_per_magnetic_atom": -117}, {"order": "spins opposed in half of the Fe–Fe pairs at 3.64 Å, none at 3.69 Å and all at 3.97 Å", "energy_meV_per_magnetic_atom": -108}, {"order": "spins opposed in half of the Fe–Fe pairs at 3.64 Å, all at 3.69 Å and none at 3.97 Å", "energy_meV_per_magnetic_atom": -104}, {"order": "spins opposed in all of the Fe–Fe pairs at 3.64 Å, all at 3.69 Å and none at 3.97 Å", "energy_meV_per_magnetic_atom": -98}, {"order": "parallel spins", "energy_meV_per_magnetic_atom": 0}]}, "ground_state": {"method": "r²SCAN", "program": "dft", "energy_above_hull_meV_per_atom": 1}, "notes_on_the_results": {"notes": ["By their coarse meshes of k-points, the list's energies can be several meV off.", "Spins are parallel out to 3.64 Å, and opposed in all of the Fe–Fe pairs at 3.98 Å and in none at 4.44 Å. The spins form alternating (001) layers, 4.0 Å apart.", "This is the lowest state found from 15 collinear starts. The list's distances and energies, per Fe, are from rougher runs with fewer k-points, on the structure relaxed from parallel spins. With the two compared states relaxed and with the full k-points, this state lies 118 meV per Fe below parallel spins. The list leaves out further states, from −86 up.", "By our own fit to the orders' energies, the couplings compete. So a non-collinear order, which this search leaves out, may be lower."]}}